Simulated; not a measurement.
{"material": "amorphous SiO₂/largely crystalline HfO₂ with an oxide layer of 50% Ce and 50% Ge", "family": "dipole layers between amorphous silica and largely crystalline hafnia", "design": {"dopant": "Ge", "codopant": "Ce", "share": 50}, "added_cations_1e14_per_cm2": {"Ce": 3.63, "Ge": 3.63}, "method": "Learned potentials made this structure. NEP89 quenched the two films, and PET-MAD relaxed them, and then, with every mass set to 25 u, melted the middle of the stack at 5000 K, held it at 3200 K for 4.5 ps, cooled it to 1400 K in 9 ps and then to 100 K, and relaxed it. r²SCAN at 500 eV (PAW, Γ point, dipole correction) then relaxed it for up to 12 steps, towards 0.12 eV/Å. Atoms tagged 0 stayed where the potentials put them, and those tagged 2 moved as one body. The undoped stacks' and crystalline oxides' values were calculated beforehand in the DFT code, with the same PAW files. A threshold shift is the vacuum step of a blank, which is the same stack with a layer of HfO₂, less this stack's.", "check_against_measurements": "This method missed its check: for six elements, differences between mean shifts were 0.32 V off, where 0.25 was allowed and predicting no change gives 0.44. That supports a large change's direction, and not its size. The other quantities are unchecked. No measured shift was compared for Ce. No measured shift was compared for Ge.", "limits": "There is no silicon channel, gate metal or fixed charge, and the layer was put at the interface by hand. The potentials have no explicit long-range electrostatics. PET-MAD's energies favour large dipoles more than r²SCAN's do, so it probably exaggerates differences between layers. The slab's free faces can set its gap. The melt's height is fixed by an assumed volume for each oxide, which the added thickness mostly repeats.", "note": "This is one small glass. Its step scatters from glass to glass by 0.6 to 1.2 V, depending on the layer, so only the mean of many is a prediction. A state's shares are as the DFT code divides it among the atoms, and another division would give other shares.", "zero_of_the_shifts": "The blank only adds HfO₂ to HfO₂, which should shift nothing, yet its vacuum step lies 0.26 ± 0.05 V from that of the stack with no layer, for an unknown cause. So the zero of these shifts is unsure by about that much, and those from the blank were mostly more negative than the measured ones.", "threshold_shift_of_all_cells_V": {"mean": -0.392, "standard_error": 0.061, "cells": 122, "mean_from_the_stack_with_no_layer": -0.126}, "r2SCAN": {"vacuum_step_hafnia_less_silica_eV": -0.606, "slab_gap_eV": 0.822, "highest_filled_state_shares": {"O": 0.81, "Si": 0.01, "Hf": 0.02, "Ce": 0.16, "Ge": 0.0}, "lowest_empty_state_shares": {"O": 0.03, "Si": 0.0, "Hf": 0.0, "Ce": 0.97, "Ge": 0.0}, "threshold_shift_V": -1.016, "largest_force_left_eV_per_angstrom": 0.294, "dopants": {"Ce": {"effective_coordination_number": 3.89, "oxygen_bond_angstrom": 2.154, "share_of_its_oxygens_on_Si": 0.35, "share_of_its_oxygens_on_Hf": 0.59}, "Ge": {"effective_coordination_number": 3.97, "oxygen_bond_angstrom": 1.752, "share_of_its_oxygens_on_Si": 0.47, "share_of_its_oxygens_on_Hf": 0.4}}, "Si_O_Si_bridges": 38, "oxygens_on_one_Si": 21, "O_O_bonds": 0}, "structure_from_the_learned_potentials": {"cell_angstrom": [10.5, 10.5, 29.0], "elements": "O Si O Si O O O Si Si Si Si O O O O O O O Si O O O O O O O O Si Si O O O Si Si Si Si O O O O O Si O Si Si O O Si O O O Si Si Si O O Si O O O O O O O O O O Si Si O O Si O O O O Hf O Hf O Hf O O O O O O O Hf O O O O Hf O Hf Hf Hf Hf Hf O O O O O O O O Hf Hf O O O O O O O O Hf Hf O O Hf O Hf O O Hf O Hf O Hf O O Hf O Hf O Hf Hf O Hf O O Ce O O Ge O O O Ce O Ge O O O O O O O O Ge O Ge Ce O Ce", "tags": "111000110111011110001100110111010010110011110001111000000001000001000001122112111111121221121221221122221211112111222112122222222112112122121122111111111111111111111111", "positions_angstrom": [[10.198, 0.156, 11.245], [4.796, 1.088, 14.327], [4.846, 4.237, 18.042], [8.991, 2.382, 6.242], [5.299, 9.043, 7.141], [9.316, 6.219, 5.156], [3.854, 0.824, 15.579], [7.507, 10.322, 14.544], [4.609, 7.704, 7.724], [1.598, 4.566, 11.235], [0.165, 1.155, 16.66], [1.684, 9.758, 9.661], [9.418, 9.768, 7.503], [1.843, 9.532, 12.201], [7.071, 5.346, 9.577], [1.183, 6.147, 11.272], [4.46, 5.072, 9.341], [3.86, 3.095, 8.029], [1.38, 1.75, 6.601], [6.755, 5.609, 5.148], [2.89, 4.38, 12.235], [4.848, 7.782, 9.354], [10.026, 8.776, 5.155], [5.055, 3.831, 5.889], [6.159, 2.9, 9.156], [8.002, 1.381, 10.203], [8.08, 2.36, 7.595], [5.03, 7.993, 10.972], [9.723, 4.365, 12.867], [9.186, 5.839, 12.32], [10.437, 7.407, 7.353], [5.295, 7.888, 15.088], [5.292, 5.45, 5.822], [2.692, 6.386, 6.173], [2.48, 0.596, 9.216], [8.342, 5.941, 8.781], [4.204, 6.805, 11.74], [9.608, 5.916, 9.813], [0.071, 2.704, 6.514], [8.96, 0.892, 5.537], [2.019, 4.201, 9.703], [0.675, 9.373, 10.975], [0.248, 3.76, 11.701], [10.13, 6.639, 11.234], [9.948, 10.167, 6.005], [8.339, 5.241, 7.341], [8.464, 3.611, 5.323], [7.255, 1.747, 8.837], [10.124, 6.618, 15.643], [1.635, 1.26, 17.424], [0.11, 10.466, 15.556], [4.161, 2.634, 6.507], [5.199, 0.071, 7.656], [8.218, 5.172, 5.722], [0.951, 0.298, 6.002], [2.693, 2.35, 5.835], [10.4, 7.28, 5.722], [2.547, 5.174, 7.266], [3.906, 0.121, 8.634], [10.172, 8.537, 9.825], [8.208, 7.57, 8.622], [5.4, 6.366, 7.189], [3.919, 6.022, 5.138], [6.625, 0.3, 8.363], [1.715, 1.569, 8.164], [2.802, 1.312, 10.638], [4.995, 1.237, 6.53], [9.597, 8.398, 8.353], [3.162, 4.442, 8.593], [3.12, 7.67, 7.067], [1.366, 6.71, 5.321], [5.849, 4.334, 9.813], [4.994, 1.581, 17.824], [1.871, 9.746, 23.857], [1.872, 6.248, 23.862], [5.404, 2.826, 20.229], [9.683, 4.548, 19.674], [1.869, 2.745, 23.858], [6.607, 7.24, 13.797], [0.216, 6.286, 20.241], [1.257, 1.118, 19.417], [7.949, 8.717, 14.309], [0.267, 2.821, 20.101], [6.5, 6.727, 17.523], [5.582, 6.358, 20.242], [4.276, 4.498, 21.848], [2.237, 3.413, 15.467], [9.526, 4.503, 21.847], [3.022, 7.996, 23.433], [1.959, 8.088, 15.473], [9.845, 4.978, 17.646], [9.529, 7.996, 21.848], [2.076, 5.535, 16.902], [3.018, 0.996, 23.43], [6.797, 0.998, 22.045], [0.576, 4.455, 15.956], [0.436, 9.746, 22.328], [5.687, 6.247, 22.332], [9.982, 8.055, 19.456], [6.738, 7.75, 19.462], [9.522, 1.002, 21.845], [1.551, 4.498, 22.043], [9.562, 9.75, 23.796], [9.56, 2.75, 23.798], [7.559, 5.991, 15.045], [9.564, 6.248, 23.804], [0.569, 9.721, 20.194], [7.258, 3.674, 16.497], [8.551, 6.413, 16.969], [3.904, 4.367, 19.765], [6.801, 4.499, 22.042], [8.247, 9.162, 19.682], [2.931, 6.163, 19.824], [4.502, 9.487, 11.31], [4.272, 0.997, 21.848], [7.123, 6.247, 23.861], [4.313, 9.748, 23.806], [5.936, 10.431, 14.137], [4.836, 0.877, 19.679], [8.268, 0.998, 23.43], [3.019, 10.475, 19.524], [4.313, 6.245, 23.801], [8.272, 7.997, 23.432], [1.556, 7.997, 22.042], [3.018, 4.495, 23.432], [7.12, 2.75, 23.859], [6.803, 7.996, 22.044], [5.683, 2.749, 22.332], [7.122, 9.746, 23.858], [6.568, 3.088, 18.293], [8.428, 6.588, 19.198], [5.684, 9.746, 22.333], [9.904, 0.693, 18.08], [5.481, 9.506, 20.221], [0.433, 2.748, 22.329], [1.293, 7.993, 18.305], [8.27, 4.498, 23.431], [1.547, 0.997, 22.041], [8.036, 10.304, 17.969], [0.435, 6.248, 22.332], [2.844, 2.698, 19.361], [6.903, 3.981, 14.602], [4.278, 8.003, 21.851], [4.31, 2.747, 23.8], [3.475, 2.587, 16.764], [6.21, 9.147, 17.786], [7.788, 0.309, 16.031], [3.219, 0.07, 11.827], [0.213, 4.638, 14.077], [3.883, 1.109, 13.001], [8.393, 3.59, 13.36], [3.061, 8.171, 19.896], [5.612, 4.138, 11.402], [5.407, 7.925, 16.802], [5.498, 2.56, 14.493], [3.82, 7.786, 17.559], [8.303, 0.554, 13.334], [9.141, 8.318, 17.394], [10.275, 8.14, 12.029], [6.504, 7.953, 11.76], [7.902, 3.9, 19.428], [5.498, 5.375, 13.672], [2.178, 7.237, 16.971], [7.062, 1.178, 18.936], [4.453, 5.139, 12.252], [8.242, 10.201, 11.438], [10.233, 2.621, 16.209], [0.039, 8.502, 14.772]]}, "structure_after_r2SCAN": {"cell_angstrom": [10.5, 10.5, 29.0], "elements": "O Si O Si O O O Si Si Si Si O O O O O O O Si O O O O O O O O Si Si O O O Si Si Si Si O O O O O Si O Si Si O O Si O O O Si Si Si O O Si O O O O O O O O O O Si Si O O Si O O O O Hf O Hf O Hf O O O O O O O Hf O O O O Hf O Hf Hf Hf Hf Hf O O O O O O O O Hf Hf O O O O O O O O Hf Hf O O Hf O Hf O O Hf O Hf O Hf O O Hf O Hf O Hf Hf O Hf O O Ce O O Ge O O O Ce O Ge O O O O O O O O Ge O Ge Ce O Ce", "tags": "111000110111011110001100110111010010110011110001111000000001000001000001122112111111121221121221221122221211112111222112122222222112112122121122111111111111111111111111", "positions_angstrom": [[10.239, 0.247, 11.052], [5.051, 1.323, 14.182], [5.074, 4.331, 17.882], [8.991, 2.382, 6.242], [5.299, 9.043, 7.141], [9.316, 6.219, 5.156], [4.104, 0.88, 15.362], [7.792, 10.559, 14.436], [4.609, 7.704, 7.724], [1.619, 4.763, 11.156], [0.399, 1.218, 16.562], [1.726, 9.767, 9.712], [9.418, 9.768, 7.503], [1.961, 9.917, 12.299], [7.067, 5.366, 9.583], [1.286, 6.354, 11.024], [4.454, 5.097, 9.327], [3.86, 3.095, 8.029], [1.38, 1.75, 6.601], [6.755, 5.609, 5.148], [2.876, 4.623, 12.214], [4.837, 7.836, 9.341], [10.026, 8.776, 5.155], [5.055, 3.831, 5.889], [6.143, 2.922, 9.187], [7.987, 1.443, 10.198], [8.08, 2.36, 7.595], [5.066, 8.146, 10.927], [9.719, 4.67, 12.721], [9.326, 6.198, 12.189], [10.437, 7.407, 7.353], [5.524, 8.223, 14.97], [5.292, 5.45, 5.822], [2.692, 6.386, 6.173], [2.497, 0.623, 9.216], [8.342, 5.941, 8.781], [4.262, 6.995, 11.758], [9.65, 5.895, 9.728], [0.071, 2.704, 6.514], [8.96, 0.892, 5.537], [2.024, 4.206, 9.687], [0.828, 9.536, 11.103], [0.252, 4.012, 11.618], [10.247, 6.919, 10.978], [9.948, 10.167, 6.005], [8.339, 5.241, 7.341], [8.464, 3.611, 5.323], [7.228, 1.771, 8.826], [10.327, 6.662, 15.583], [1.875, 1.346, 17.296], [0.319, 10.522, 15.472], [4.161, 2.634, 6.507], [5.199, 0.071, 7.656], [8.218, 5.172, 5.722], [0.951, 0.298, 6.002], [2.693, 2.35, 5.835], [10.4, 7.28, 5.722], [2.547, 5.174, 7.266], [3.906, 0.121, 8.634], [10.21, 8.389, 9.866], [8.208, 7.57, 8.622], [5.4, 6.366, 7.189], [3.919, 6.022, 5.138], [6.625, 0.3, 8.363], [1.715, 1.569, 8.164], [2.844, 1.44, 10.566], [4.995, 1.237, 6.53], [9.597, 8.398, 8.353], [3.162, 4.442, 8.593], [3.12, 7.67, 7.067], [1.366, 6.71, 5.321], [5.836, 4.37, 9.832], [5.25, 1.695, 17.646], [2.127, 9.821, 23.695], [2.128, 6.323, 23.699], [5.674, 2.925, 20.047], [9.934, 4.598, 19.533], [2.125, 2.821, 23.695], [6.733, 7.472, 13.653], [0.455, 6.358, 20.076], [1.523, 1.174, 19.293], [8.124, 8.967, 14.029], [0.524, 2.889, 19.941], [6.678, 6.852, 17.366], [5.814, 6.429, 20.075], [4.532, 4.573, 21.686], [2.379, 3.434, 15.286], [9.781, 4.579, 21.684], [3.277, 8.072, 23.271], [2.145, 8.092, 15.303], [10.098, 5.026, 17.529], [9.785, 8.071, 21.686], [2.308, 5.564, 16.728], [3.274, 1.072, 23.268], [7.052, 1.074, 21.882], [0.753, 4.491, 15.812], [0.691, 9.821, 22.166], [5.942, 6.323, 22.17], [10.22, 8.102, 19.288], [6.956, 7.84, 19.328], [9.778, 1.078, 21.683], [1.807, 4.573, 21.881], [9.818, 9.825, 23.634], [9.816, 2.826, 23.635], [7.731, 6.27, 14.857], [9.82, 6.323, 23.641], [0.868, 9.748, 20.03], [7.555, 4.095, 16.403], [8.707, 6.398, 16.858], [4.149, 4.447, 19.616], [7.056, 4.574, 21.88], [8.5, 9.224, 19.534], [3.168, 6.242, 19.653], [4.556, 9.644, 11.268], [4.528, 1.073, 21.685], [7.379, 6.323, 23.698], [4.569, 9.824, 23.643], [6.291, 10.799, 13.844], [5.115, 0.969, 19.497], [8.523, 1.074, 23.267], [3.298, 10.538, 19.326], [4.569, 6.32, 23.639], [8.528, 8.072, 23.27], [1.812, 8.072, 21.879], [3.274, 4.571, 23.269], [7.375, 2.825, 23.696], [7.059, 8.072, 21.881], [5.938, 2.824, 22.169], [7.378, 9.822, 23.696], [6.804, 3.208, 18.128], [8.644, 6.658, 19.035], [5.94, 9.822, 22.17], [10.154, 0.733, 17.978], [5.738, 9.591, 20.072], [0.689, 2.823, 22.166], [1.499, 8.04, 18.121], [8.526, 4.574, 23.269], [1.803, 1.072, 21.879], [8.278, 10.385, 17.871], [0.691, 6.324, 22.17], [3.108, 2.76, 19.245], [7.011, 4.285, 14.519], [4.534, 8.078, 21.688], [4.565, 2.822, 23.638], [3.678, 2.672, 16.596], [6.412, 9.285, 17.681], [7.978, 0.442, 15.947], [3.379, 0.332, 11.82], [0.131, 4.745, 14.012], [4.225, 1.454, 12.794], [8.326, 3.934, 13.105], [3.271, 8.263, 19.75], [5.579, 4.244, 11.428], [5.61, 8.088, 16.685], [5.654, 2.807, 14.546], [4.023, 7.864, 17.411], [8.725, 0.813, 13.338], [9.287, 8.372, 17.188], [10.586, 8.335, 12.06], [6.58, 8.122, 11.625], [8.144, 3.979, 19.272], [5.545, 5.612, 13.649], [2.401, 7.266, 16.814], [7.312, 1.294, 18.782], [4.467, 5.322, 12.251], [8.309, 10.389, 11.529], [10.407, 2.669, 16.123], [0.184, 8.535, 14.728]]}, "run_times": ["melt and quench of 2 cells with the learned potential PET-MAD, 64 runs (168 atoms): 2,917 to 5,629 s each on 4 vCPUs (AMD EPYC, Intel Xeon).", "r²SCAN relaxation, 128 runs (168 atoms): 474 to 12,619 s each on 16 vCPUs (AMD EPYC, Intel Xeon).", "HSE06 single point, 4 runs (168 atoms): 518 to 1,249 s each on 16 vCPUs (AMD EPYC, Intel Xeon)."]}